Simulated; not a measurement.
{"formula": "KPdF3", "space_group": "Pm-3m", "property": "electric field gradients and quadrupole couplings", "method": {"name": "r²SCAN", "program": "dft", "known_error": "In our tests on 74 crystals, none a known magnet or with a U, 83 quadrupole couplings lay typically 10% from the measured ones, but small ones can be far off, and in four salts with nearly degenerate d orbitals Fe's Mössbauer splittings were mostly 1.6 to 3 times too large."}, "notes": ["The gradients are for atoms at rest. Vzz is the tensor's principal value of largest size.", "The gradients are those of the magnetic state, whose order, uneven filling of the orbitals or slight distortion can give a site a gradient or an asymmetry that the structure's symmetry forbids. Where it makes a site's atoms differ, the largest is given.", "The remaining notes are on the crystal's structure and ground state.", "A real form can lie above another if it is made at high pressure or temperature. DFT can also misrank two forms, as r²SCAN puts rutile above anatase, and hcp Co above bcc.", "r²SCAN can choose the wrong magnetic order, or give one to a crystal that really has none."], "caution": "The crystal's structure or ground state is in some doubt; see the notes after the results.", "values": {"sites": {"K": {"Vzz_1e21_V_per_m2": 0.0}, "Pd": {"Vzz_1e21_V_per_m2": 0.0}, "F": {"Vzz_1e21_V_per_m2": 14.4, "asymmetry": 0.0, "Vzz_axis": "along ⟨100⟩ (towards a neighbouring Pd)"}}}, "structure": {"cell": {"a": 4.265}, "sites": [["K", "1a", 0, 0, 0], ["Pd", "1b", 0.5, 0.5, 0.5], ["F", "3c", 0, 0.5, 0.5]], "relaxed_in": "r²SCAN", "starting_structure": "a calculated one from the Materials Project"}, "ground_state": {"method": "r²SCAN", "program": "dft", "energy_above_hull_meV_per_atom": 7, "magnetic_order": "antiferromagnetic"}, "notes_on_the_results": {"notes": ["Among the atoms of F, Vzz lies along 3 different directions.", "By Löwdin's projections, F's p orbital along the axis of Vzz holds 1.76 electrons, and the two across it 1.97 each on average. These counts move charge from anions to cations, so they compare only between sites with like neighbours, and to about 0.03 electron. In our tests such counts followed large changes of a gradient, but not always those of about 10%.", "The remaining notes are on the crystal's structure and ground state.", "The crystal lies 7 meV per atom above another structure of this formula, one from our own calculations in space group Pnma.", "Without a U, the gap in r²SCAN of a compound with moments on an open d shell can be several times too narrow."]}, "run_times": {"this_property": ["r²SCAN single point with electric field gradients (10 atoms, 6×6×6 k-mesh, spin-polarised): 13 s on 4 vCPUs (AMD EPYC).", "r²SCAN single point (10 atoms, 6×6×6 k-mesh, spin-polarised): 13 s on 4 vCPUs (AMD EPYC).", "Together these used 1.7 vCPU-minutes."]}}